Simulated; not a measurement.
{"formula": "MnSnO3", "space_group": "R3c", "property": "orbital make-up of the electronic states", "method": {"name": "r²SCAN+U (U = 1.7 eV on Mn), with Löwdin's projections of the states", "program": "our DFT code", "known_error": "In our tests on eleven compounds of Cr to Ni, VASP's U, which acts on other orbitals than our DFT code's, gave the d states 1 to 9 points more of the valence edge, in one made the lowest empty state another band's, and moved the d states' centre up by up to 0.4 eV and the anion's p down by up to 0.6 in the five where those were compared, while another choice of orbitals often changes a share by 10 to 60% of itself."}, "notes": ["Our DFT code projects the states on free atoms' orbitals, made orthogonal by Löwdin's method, and our own script averages over energy, so counts and shares are approximate.", "A shell's centre is the mean energy of the middle 80% of its filled states, over all its element's atoms, and its marks are the means around their 10% and 90% points. Its count includes its share of the bonds, so a formally empty shell has one too.", "What a shell has below the lowest energy that is counted, as in the 2s bands of N, O and F, is left out, so its count can be short.", "Energies are from the valence-band top, and states are counted down to −12 eV, or −17 for Sn 5s. A shell may have gaps between its marks, so its centre is a mean and needn't be a level. Weight in a distant band can pull a mark far out, and the centre too.", "The U lowers the filled states of the shell that it acts on and raises the empty ones, so these figures depend on its size.", "The shares of the highest filled and the lowest empty state are means over any states that are degenerate with them. Those within 0.3 eV can differ, since a flatter band nearby can outweigh that state.", "These states are calculated without spin–orbit coupling, which would split Sn 5p.", "The remaining notes are on the crystal's structure and ground state.", "In our tests on oxides of divalent Mn or Ni, the gap in r²SCAN with a U was mostly too narrow, by up to 1.8 eV.", "r²SCAN+U can choose the wrong magnetic order, or give one to a crystal that really has none."], "caution": "Some of these results are doubtful; see the notes after them.", "structure": {"cell": {"a": 5.393, "c": 14.071}, "sites": [["Mn", "6a", 0, 0, 0], ["Sn", "6a", 0, 0, 0.2186], ["O", "18b", 0.0497, 0.3544, 0.2885]], "relaxed_in": "r²SCAN+U (U = 1.7 eV on Mn)", "starting_structure": "a calculated one from the Materials Cloud three-dimensional crystals database, as copied in the data set Massive Atomic Diversity"}, "values": {"filled_shells": {"Mn 3d": {"electrons_per_atom": 5.2, "centre_eV": -2.17, "lower_mark_eV": -4.5, "upper_mark_eV": -0.2}, "Sn 5s": {"electrons_per_atom": 0.6, "centre_eV": -7.54, "lower_mark_eV": -8.8, "upper_mark_eV": -4.4}, "Sn 5p": {"electrons_per_atom": 0.9, "centre_eV": -5.09, "lower_mark_eV": -6.7, "upper_mark_eV": -3.0}, "O 2p": {"electrons_per_atom": 5.1, "centre_eV": -3.48, "lower_mark_eV": -6.2, "upper_mark_eV": -1.4}}, "shares_within_0.3_eV_of_the_valence_band_top_percent": {"Mn 3d": 50, "O 2p": 46, "Sn 5p": 1, "the rest": 3}, "shares_within_0.3_eV_of_the_conduction_band_bottom_percent": {"Sn 5s": 35, "O 2p": 17, "Sn 5p": 1, "Mn 3d": 1, "the rest": 46}, "shares_of_the_highest_filled_state_percent": {"O 2p": 52, "Mn 3d": 46, "the rest": 2}, "shares_of_the_lowest_empty_state_percent": {"Sn 5s": 36, "O 2p": 14, "the rest": 50}}, "ground_state": {"method": "r²SCAN+U", "program": "our DFT code", "energy_above_hull_meV_per_atom": 14, "magnetic_order": "antiferromagnetic"}, "notes_on_the_results": {"notes": ["The rest of the states lies in shells that aren't named, such as most elements' outer s, or in no orbital, as between the atoms. At the conduction-band bottom it is so large that the named shells are a poor description. Most metals' empty p shells aren't projected on, so their neighbours' counts and shares take in part of that weight.", "The remaining notes are on the crystal's structure and ground state.", "Another structure of this formula, a measured one (COD 1004021) in space group R-3, lies 12 meV per atom below the crystal."]}, "run_times": {"this_property": ["Our DFT code, r²SCAN+U single point with density of states (10 atoms, 6×6×6 k-mesh, 13×13×13 k-mesh for the density of states, spin-polarised): 46 s on 16 vCPUs (AMD EPYC)."]}}